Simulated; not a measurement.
{"formula": "Ir5Pd", "space_group": "Cmmm", "property": "Bader charges", "method": {"name": "r²SCAN, with Bader's analysis of the density", "program": "our DFT code", "known_error": "In our tests on over 100 crystals, our DFT code's and VASP's mean charges of an element differed by 0.01 e in the median, and by about 0.3 e at most, in perchlorates, where our DFT code's match a calculation with all the electrons."}, "notes": ["Sites are numbered by element in the order of the structure's list, and are given only where an element's atoms differ by 0.05 e or more.", "A Bader charge is not an oxidation state: in a salt it's usually smaller, and in an alloy it also counts how the atoms share the space.", "Our own script averages the atoms' charges, and gives any maximum of the density on a bond between two like atoms of a non-metal or metalloid to those atoms.", "Electrons between the atoms, as in an electride, count as an atom's unless the density has a maximum there.", "The values leave out spin–orbit coupling."], "structure": {"cell": {"a": 3.848, "b": 11.596, "c": 3.847}, "sites": [["Ir", "2a", 0, 0, 0], ["Ir", "4i", 0, 0.3314, 0], ["Ir", "4j", 0, 0.1715, 0.5], ["Pd", "2c", 0.5, 0, 0.5]], "relaxed_in": "r²SCAN", "starting_structure": "a calculated one from the Alexandria database"}, "values": {"mean_charges_e": {"Ir": -0.01, "Pd": 0.06}, "charges_of_unlike_sites_e": {"Ir1": -0.06, "Ir2": -0.01, "Ir3": 0.02}, "mean_basin_volumes_Å3": {"Ir": 14.6, "Pd": 13.0}}, "ground_state": {"method": "r²SCAN", "program": "our DFT code", "energy_above_hull_meV_per_atom": 91, "magnetic_order": "none"}, "run_times": {"this_property": ["Our DFT code, r²SCAN single point with Bader charges (6 atoms, 972 k-points): 17 s on 4 vCPUs (AMD EPYC)."]}}